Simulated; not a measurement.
{"formula": "YCo2Al3", "space_group": "P6/mmm", "property": "electric field gradients and quadrupole couplings", "method": {"name": "r²SCAN", "program": "dft", "known_error": "In our tests on 74 crystals, none a known magnet or with a U, 83 quadrupole couplings lay typically 10% from the measured ones, but small ones can be far off, and in four salts with nearly degenerate d orbitals Fe's Mössbauer splittings were mostly 1.6 to 3 times too large."}, "notes": ["The gradients are for atoms at rest. Vzz is the tensor's principal value of largest size. A coupling is the size of eQVzz/h, for the isotope's tabulated quadrupole moment Q (Stone, IAEA, INDC(NDS)-0833, 2021). A site's number counts its element's sites in the structure's order.", "The remaining notes are on the crystal's structure and ground state.", "r²SCAN puts the magnetic metals Cr, Fe and Co too low in energy beside many of their compounds, so one that has been made can seem unstable, most of all where that element is among its competing phases.", "r²SCAN can give a metal moments that are too large, or that the real one lacks, and can choose the wrong order."], "caution": "Some of these results are doubtful; see the notes after them.", "structure": {"cell": {"a": 9.028, "c": 4.002}, "sites": [["Y", "1a", 0, 0, 0], ["Y", "2d", "1/3", "2/3", 0.5], ["Co", "6l", 0.1802, 0.3604, 0], ["Al", "3f", 0.5, 0, 0], ["Al", "6k", 0.2953, 0, 0.5]], "relaxed_in": "r²SCAN", "starting_structure": "a guess, made by putting other elements into another crystal's structure, and relaxing or resizing it with learned potentials"}, "values": {"sites": {"Y1": {"Vzz_1e21_V_per_m2": 15.8, "asymmetry": 0.01}, "Y2": {"Vzz_1e21_V_per_m2": -1.39, "asymmetry": 0.41}, "Co": {"Vzz_1e21_V_per_m2": -1.74, "asymmetry": 0.16, "isotope": "59Co", "quadrupole_coupling_size_MHz": 17.7, "highest_NQR_line_MHz": 3.78}, "Al1": {"Vzz_1e21_V_per_m2": 2.75, "asymmetry": 0.19, "Vzz_axis": "along c", "isotope": "27Al", "quadrupole_coupling_size_MHz": 9.73, "highest_NQR_line_MHz": 2.9}, "Al2": {"Vzz_1e21_V_per_m2": 3.28, "asymmetry": 0.49, "Vzz_axis": "at right angles to c", "isotope": "27Al", "quadrupole_coupling_size_MHz": 11.6, "highest_NQR_line_MHz": 3.35}}}, "ground_state": {"method": "r²SCAN", "program": "dft", "energy_above_hull_meV_per_atom": 56, "magnetic_order": "antiferromagnetic", "kind_of_order_is_decided_in_this_method": false}, "notes_on_the_results": {"notes": ["By Löwdin's projections, Al1's p orbital along the axis of Vzz holds 0.71 electrons, and the two across it 0.91 each on average; Al2's p orbital along the axis of Vzz holds 0.73 electrons, and the two across it 0.85 each on average. These counts move charge from anions to cations, so they compare only between sites with like neighbours, and to about 0.03 electron. In our tests an imbalance of under 0.2 electron followed the gradient poorly.", "At Y1, Y2 and Co, a coarser mesh of k-points may change the gradient by up to a quarter, or by 0.04 × 10²¹ V/m² where it is small.", "The gradients are those of the magnetic state, whose order, uneven filling of the orbitals or slight distortion can give a site a gradient or an asymmetry that the structure's symmetry forbids. Where it makes a site's atoms differ, the largest is given. Vzz runs from +3.11 to +3.28 at Al2. An NQR line leaves out the hyperfine field of that order, which would split it.", "The remaining notes are on the crystal's structure and ground state.", "The magnetic order is undecided, since the lowest states are too close to rank with confidence."]}, "run_times": {"this_property": ["r²SCAN single point with electric field gradients, 2 runs (36 atoms, spin-polarised): 57 s (5×5×5 k-mesh) and 80 s (200 k-points) on 16 vCPUs (AMD EPYC).", "r²SCAN single point (36 atoms, 324 k-points, spin-polarised): 2.8 min on 16 vCPUs (AMD EPYC).", "Together these used 82 vCPU-minutes."]}}